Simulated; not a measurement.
{"formula": "NaPbScCl6", "space_group": "P-31c", "property": "relaxed structure and formation energy", "method": {"name": "r²SCAN+rVV10", "program": "dft"}, "notes": ["A learned potential took the relaxation's first steps, and DFT finished it. No distortion of lower symmetry was looked for, except any that an order of spins or orbitals brings, so the crystal may be unstable against one.", "The values with spin–orbit coupling rest on a further run, with no atom moved. All the others leave it out. In our tests on four compounds of Pb, formation energies lay 0.12 eV per atom below measured enthalpies on average without the coupling, and 0.03 below with it.", "The hull is built from a list of measured and predicted phases of these elements, in the same method. Most of those were relaxed by a learned potential and then loosely by DFT, which in a few left the potential's cell as it was.", "In our tests the cohesive energies of 22 transition metals missed by 0.4 eV per atom on average, and a compound carries its elements' errors in proportion.", "Without spin–orbit coupling, which lowers free atoms of Tl, Pb, Bi and Po, the cohesive energy is too high.", "The formation energy is relative to bcc Na, fcc Pb, hcp Sc (ferromagnetic in r²SCAN+rVV10, unlike the real metal; the moments lower that metal by about 40 meV per Sc atom) and Cl₂ molecules.", "Our list of phases has no other structure of this formula, so none was compared.", "The gap of a halide in r²SCAN+rVV10 is typically 25 to 35% too narrow, by our tests."], "structure": {"cell": {"a": 6.918, "c": 11.59}, "sites": [["Na", "2b", 0, 0, 0], ["Pb", "2c", "1/3", "2/3", 0.25], ["Sc", "2d", "2/3", "1/3", 0.25], ["Cl", "12i", 0.0429, 0.3679, 0.6259]], "relaxed_in": "r²SCAN+rVV10", "before_relaxation": {"source": "a calculated one from the Alexandria database", "space_group": "P-31c", "cell": {"a": 7.014, "c": 12.136}, "sites": [["Na", "2b", 0, 0, 0], ["Pb", "2c", "1/3", "2/3", 0.25], ["Sc", "2d", "2/3", "1/3", 0.25], ["Cl", "12i", 0.0432, 0.3721, 0.6302]]}}, "values": {"formation_energy_eV_per_atom": -2.058, "energy_above_hull_meV_per_atom": 25, "cohesive_energy_eV_per_atom": 3.87, "band_gap_eV": 3.98, "gap_is_direct": false, "least_direct_gap_eV": 4.01, "density_g_per_cm3": 3.37, "volume_Å3_per_atom": 26.69, "magnetic_order": "none", "formation_energy_with_spin_orbit_eV_per_atom": -2.023, "band_gap_with_spin_orbit_eV": 3.9, "least_direct_gap_with_spin_orbit_eV": 3.9, "dimensions_of_bonding": 3, "is_polar": false, "nearest_neighbours_Å": {"Sc–Cl": 2.49, "Na–Cl": 2.82, "Pb–Cl": 2.88}, "neighbours": {"Na": "6 Cl at 2.82 Å [NaCl₆ octahedron, angles 84 to 96°]", "Pb": "6 Cl at 2.88 Å [PbCl₆ octahedron, angles 77 to 97°]", "Sc": "6 Cl at 2.49 Å [ScCl₆ octahedron]", "Cl": "1 Sc at 2.49 Å, 1 Na at 2.82 Å and 1 Pb at 2.88 Å"}, "shortest_distances_of_other_pairs_Å": {"Pb–Sc": 3.99}, "lowest_mixture_of_other_formulas": [{"formula": "Na3ScCl6", "space_group": "P2_1/c", "share_of_atoms": 0.37, "formation_energy_eV_per_atom": -2.299, "structure_is_from": "the Materials Project"}, {"formula": "PbCl2", "space_group": "Pnma", "share_of_atoms": 0.333, "formation_energy_eV_per_atom": -1.464, "structure_is_from": "the Materials Project"}, {"formula": "ScCl3", "space_group": "R-3", "share_of_atoms": 0.296, "formation_energy_eV_per_atom": -2.51, "structure_is_from": "the Materials Project"}], "energy_above_that_mixture_meV_per_atom": 25}, "notes_on_the_results": {"notes": ["Through its 6 Cl, Na shares corners with 6 Pb and 6 Sc. Through its 6 Cl, Pb shares edges with 3 Sc, and corners with 6 Na. Through its 6 Cl, Sc shares edges with 3 Pb, and corners with 6 Na.", "No moments survive from a start with parallel spins.", "The band gap is indirect, from a point near k = (0.29, −0.15, 0.13) to a point near k = (0.33, 0.33, 0.17). The least direct gap lies at a point near k = (0.29, −0.15, 0.13). Here k is in the reciprocal axes of the conventional cell."], "on_the_method": {"known_error": "On compounds with a large volume per atom in our tests, it missed measured formation enthalpies by 0.06 eV per atom and volumes by 1.7% on average. Its competing phases and elements may have used any of our builds. Put on one zero, their energies agreed within 0.13 meV per atom in nine of ten, but about one magnetic run in fifty ended in another state."}}, "run_times": {"relaxation_and_ground_state": ["The learned potential PET-MAD, first guess at the structure, which DFT may not use (18 atoms): 15 s on 4 vCPUs (AMD EPYC).", "r²SCAN+rVV10 single point, 2 runs (18 atoms): 11 s (18 k-points) and 22 s (32 k-points, spin-polarised) on 4 vCPUs (Intel Xeon).", "r²SCAN+rVV10 single point (18 atoms, 96 k-points): 8 s on 16 vCPUs (Intel Xeon).", "r²SCAN+rVV10 relaxation (18 atoms, 32 k-points, 5 steps): 11 s on 16 vCPUs (Intel Xeon).", "r²SCAN+rVV10 single point with band energies, 3 runs (18 atoms, 32 k-points): from 8 s (bands at 26 k-points) to 12 s (bands at 12 k-points) on 16 vCPUs (Intel Xeon), summing to 32 s.", "r²SCAN+rVV10+SOC single point with band energies (18 atoms, 18 k-points, bands at 12 k-points): 20 s on 16 vCPUs (Intel Xeon).", "Together these used 22 vCPU-minutes."]}}